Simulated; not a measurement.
{"formula": "NaLiCO3", "space_group": "P-62m", "property": "electronic permittivity and Born charges", "method": {"name": "HSE06 perturbation theory, with the ions held, on the structure from r²SCAN", "program": "dft", "known_error": "In our tests of HSE06 on 19 crystals without moments, the electronic permittivity was typically 2% from the measured one, and at worst 35% too low."}, "notes": ["The indices and the reflectance, at normal incidence, hold well below the gap and above the vibrations, and the polarisability is by Clausius and Mossotti's relation. A single permittivity is a mean over directions, and the single index and the reflectance follow from the mean electronic permittivity. The principal indices are listed lowest first, and the birefringence is their spread.", "Tensors have x along a and y in the plane of a and b, and a Born tensor is that of the atom at its site's listed position, with a row for each direction of the field. An element's sites are numbered in the structure's order.", "The remaining notes are on the crystal's structure and ground state.", "The gap in r²SCAN is typically 20 to 30% too narrow, by our tests."], "caution": "Some of these results are doubtful; see the notes after them.", "values": {"electronic_permittivity": 2.19, "refractive_index": 1.48, "principal_refractive_indices": [1.387, 1.526, 1.526], "birefringence": 0.139, "reflectance_below_the_gap": 0.038, "electronic_polarisability_Å3_per_formula_unit": 4.48, "electronic_permittivity_tensor": [[2.33, 0, 0], [0, 2.33, 0], [0, 0, 1.92]], "born_charges_e": [{"site": "Na", "mean": 1.08, "tensor": [[1.06, 0, 0], [0, 1.15, 0], [0, 0, 1.03]]}, {"site": "Li", "mean": 1.09, "tensor": [[1.11, 0, 0], [0, 1.15, 0], [0, 0, 1.0]]}, {"site": "C1", "mean": 2.1, "tensor": [[2.96, 0, 0], [0, 2.96, 0], [0, 0, 0.38]]}, {"site": "C2", "mean": 2.02, "tensor": [[2.84, 0.06, 0], [-0.06, 2.84, 0], [0, 0, 0.39]]}, {"site": "O1", "mean": -1.43, "tensor": [[-2.36, 0, 0], [0, -1.06, 0], [0, 0, -0.87]]}, {"site": "O2", "mean": -1.39, "tensor": [[-1.07, -0.08, 0], [0.03, -2.34, 0], [0, 0, -0.77]]}]}, "measured": ["Measured on LiNaCO3 (triclinic): size of the birefringence 0.126 (single crystal, approximate)."], "structure": {"cell": {"a": 8.305, "c": 3.316}, "sites": [["Na", "3f", 0.3476, 0, 0], ["Li", "3g", 0.7129, 0, 0.5], ["C", "1a", 0, 0, 0], ["C", "2d", "1/3", "2/3", 0.5], ["O", "3f", 0.8452, 0, 0], ["O", "6k", 0.2374, 0.4879, 0.5]], "relaxed_in": "r²SCAN", "starting_structure": "a calculated one from the Open Quantum Materials Database"}, "ground_state": {"method": "r²SCAN", "program": "dft", "energy_above_hull_meV_per_atom": 13, "magnetic_order": "none"}, "notes_on_the_results": {"notes": ["The structure's stability wasn't tested in HSE06. In r²SCAN a vibration at Γ is imaginary, at 58i cm⁻¹.", "The remaining notes are on the crystal's structure and ground state.", "The crystal lies 13 meV per atom above another structure of this formula, a measured one (COD 2004377) in space group P1."]}, "run_times": {"this_property": ["HSE06 single point (18 atoms, 20 k-points): 16 s on 16 vCPUs (Intel Xeon).", "HSE06 DFPT permittivity and Born charges with their ground state (18 atoms, 20 k-points, further k-points of its own for the field's response): 19 s on 16 vCPUs (AMD EPYC).", "Together these used 9.3 vCPU-minutes."]}}